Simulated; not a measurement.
{"formula": "Cu2Ag5Au4", "space_group": "P2/m", "property": "relaxed structure and formation energy", "method": {"name": "r²SCAN", "program": "dft", "known_error": "On alloys and other crystals with few anions or none in our tests, it missed measured formation enthalpies by 0.05 eV per atom and volumes by 1.5% on average. Its competing phases and elements may have used any of our builds. Put on one zero, their energies agreed within 0.13 meV per atom in nine of ten, but about one magnetic run in fifty ended in another state."}, "notes": ["A learned potential took the relaxation's first steps, and DFT finished it. No distortion of lower symmetry was looked for, except any that an order of spins or orbitals brings, so the crystal may be unstable against one.", "The values with spin–orbit coupling rest on a further run, with no atom moved. All the others leave it out.", "The hull is built from a list of measured and predicted phases of these elements, in the same method. Most of those were relaxed by a learned potential and then loosely by DFT, which in a few left the potential's cell as it was.", "In our tests the cohesive energies of 22 transition metals missed by 0.4 eV per atom on average, and a compound carries its elements' errors in proportion.", "The states at the Fermi level are averaged over about 0.1 eV.", "A label such as Ag1 counts that element's sites, in the structure's order.", "The formation energy is relative to fcc Cu, fcc Ag and fcc Au.", "Our list of phases has no other structure of this formula, so none was compared."], "structure": {"cell": {"a": 7.252, "b": 2.86, "c": 8.9, "beta": 94.52}, "sites": [["Cu", "2m", 0.4274, 0, 0.369], ["Ag", "1a", 0, 0, 0], ["Ag", "2m", 0.0482, 0, 0.3253], ["Ag", "2m", 0.3357, 0, 0.8559], ["Au", "2n", 0.2613, 0.5, 0.5738], ["Au", "2n", 0.3058, 0.5, 0.1348]], "relaxed_in": "r²SCAN", "before_relaxation": {"source": "a calculated one from the Alexandria database", "space_group": "P2/m", "cell": {"a": 7.297, "b": 2.887, "c": 9.095, "beta": 94.52}, "sites": [["Cu", "2m", 0.4292, 0, 0.3682], ["Ag", "1a", 0, 0, 0], ["Ag", "2m", 0.0504, 0, 0.3216], ["Ag", "2m", 0.3316, 0, 0.8523], ["Au", "2n", 0.2571, 0.5, 0.5704], ["Au", "2n", 0.3105, 0.5, 0.1318]]}}, "values": {"formation_energy_eV_per_atom": -0.027, "energy_above_hull_meV_per_atom": 37, "cohesive_energy_eV_per_atom": 3.28, "band_gap_eV": 0.0, "states_at_fermi_level_per_eV_per_atom": 0.26, "unenhanced_sommerfeld_coefficient_mJ_per_K2_per_mol_of_atoms": 0.61, "density_g_per_cm3": 13.12, "volume_Å3_per_atom": 16.73, "magnetic_order": "none", "formation_energy_with_spin_orbit_eV_per_atom": -0.03, "band_gap_with_spin_orbit_eV": 0.0, "states_at_fermi_level_with_spin_orbit_per_eV_per_atom": 0.26, "dimensions_of_bonding": 3, "is_polar": false, "nearest_neighbours_Å": {"Cu–Cu": 2.48, "Cu–Au": 2.62, "Cu–Ag": 2.74, "Ag–Au": 2.83}, "neighbours": {"Cu": "3 Cu (1 at 2.48 and 2 at 2.86 Å), 6 Au (2 at 2.62, 2 at 2.68 and 2 at 2.69 Å) and 2 Ag at 2.74 and 2.75 Å", "Ag1": "4 Au at 2.83 Å and 6 Ag (2 at 2.84, 2 at 2.86 and 2 at 2.89 Å)", "Ag2": "1 Cu at 2.75 Å, 5 Ag at 2.86 to 3.24 Å and 6 Au (2 at 2.87, 2 at 2.96 and 2 at 2.99 Å)", "Ag3": "1 Cu at 2.74 Å, 5 Ag at 2.84 to 3.36 Å and 6 Au (2 at 2.89, 2 at 2.90 and 2 at 2.96 Å)", "Au1": "4 Cu (2 at 2.68 and 2 at 2.69 Å), 2 Au at 2.86 Å and 6 Ag (2 at 2.87, 2 at 2.90 and 2 at 2.96 Å)", "Au2": "2 Cu at 2.62 Å, 8 Ag at 2.83 to 2.99 Å and 2 Au at 2.86 Å"}, "lowest_mixture_of_other_formulas": [{"formula": "Ag4Au3", "space_group": "Immm", "share_of_atoms": 0.636, "formation_energy_eV_per_atom": -0.074, "structure_is_from": "Alexandria"}, {"formula": "Cu3Au", "space_group": "Pm-3m", "share_of_atoms": 0.242, "formation_energy_eV_per_atom": -0.041, "structure_is_from": "the Materials Project"}, {"formula": "Ag3Au", "space_group": "Pm-3m", "share_of_atoms": 0.121, "formation_energy_eV_per_atom": -0.059, "structure_is_from": "the Materials Project"}], "energy_above_that_mixture_meV_per_atom": 37}, "notes_on_the_results": {"notes": ["No lower state came from starting with parallel spins."]}, "run_times": {"relaxation_and_ground_state": ["The learned potential PET-MAD, first guess at the structure, which DFT may not use (11 atoms): 10 s on 4 vCPUs (AMD EPYC).", "r²SCAN single point, 2 runs (11 atoms): 17 s (180 k-points, light settings) and 20 s (48 k-points, spin-polarised) on 4 vCPUs.", "r²SCAN single point, 3 runs (11 atoms): from 9 s (180 k-points, spin-polarised, light settings) to 12 s (480 k-points) on 16 vCPUs (AMD EPYC), summing to 31 s.", "r²SCAN relaxation, 2 runs (11 atoms, 5 steps): 14 s (200 k-points) and 29 s (480 k-points) on 16 vCPUs (AMD EPYC).", "r²SCAN single point with band energies (11 atoms, 264 k-points, bands at 332 k-points): 20 s on 16 vCPUs (AMD EPYC).", "r²SCAN single point with density of states (11 atoms, 120 k-points, 960-point k-mesh for the density of states): 18 s on 16 vCPUs (AMD EPYC).", "r²SCAN+SOC single point with density of states (11 atoms, 120 k-points, 960-point k-mesh for the density of states): 62 s on 16 vCPUs (AMD EPYC).", "Together these used 50 vCPU-minutes."]}}